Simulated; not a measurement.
{"formula": "ZnNpO4", "space_group": "Cmmm", "property": "refractive index and optical absorption", "method": {"name": "r²SCAN by independent particles, moved to HSE06's gap, without excitons, local fields, phonons or spin–orbit coupling", "program": "dft", "known_error": "We have no test on magnets, and in our tests on 54 other crystals with direct gaps over 1.2 eV, it missed the refractive index measured below the gap by 3% on average."}, "notes": ["Spin–orbit coupling, which is left out, splits a partly filled f shell, and may change the gap and this spectrum markedly.", "The onsets share the error of HSE06's gap. We have no test on such magnets, and in our tests on four magnetic dioxides of actinides HSE06 missed the measured gap by 0.3 eV on average.", "The remaining notes are on the crystal's structure and ground state.", "A partly filled 5f shell has several states in r²SCAN, and a calculation can end in one that is up to 0.1 eV per atom above the lowest, with another gap and another ranking of the magnetic orders.", "The ground state's moments on neptunium are the spins alone, without the orbital moments that spin–orbit coupling brings. The real moments on neptunium, and their order, may be quite different, or they may vanish.", "r²SCAN puts the filled 5f levels of neptunium too high and the empty ones too low, so the real gap may be much wider than r²SCAN's, as it was by 1.5 to 2 eV in our tests of three dioxides.", "With spin–orbit coupling a gap in r²SCAN is usually too narrow, so it needn't be nearer the real one than the gap without.", "r²SCAN can choose the wrong magnetic order, or give one to a crystal that really has none."], "caution": "Some of these results are doubtful; see the notes after them.", "structure": {"cell": {"a": 6.527, "b": 6.5, "c": 3.482}, "sites": [["Zn", "2a", 0, 0, 0], ["Np", "2c", 0.5, 0, 0.5], ["O", "4h", 0.2072, 0, 0.5], ["O", "4i", 0, 0.3026, 0]], "relaxed_in": "r²SCAN", "starting_structure": "a calculated one, made by putting other elements into a structure from the Materials Project or the Crystallography Open Database and relaxing it with the learned potential PET-OMat"}, "values": {"refractive_index_at_long_wavelengths": 2.22, "electronic_permittivity": 4.93, "refractive_index_at_589_nm": 2.3, "refractive_index_at_589_nm_by_polarisation": {"along a": 2.37, "along b": 2.1, "along c": 2.42}, "birefringence_at_long_wavelengths": 0.278, "birefringence_at_589_nm": 0.317, "abbe_number": 21, "onset_of_direct_absorption_at_1_per_μm_eV": 3.92, "onset_above_band_gap_eV": 0.81, "onset_of_direct_absorption_at_10_per_μm_eV": 4.0, "direct_absorption_at_589_nm_per_μm": 0, "efficiency_of_an_ideal_solar_cell_0.5_μm_thick_by_direct_absorption_percent": 0.5}, "ground_state": {"method": "r²SCAN", "program": "dft", "energy_above_hull_meV_per_atom": 0, "magnetic_order": "antiferromagnetic"}, "notes_on_the_results": {"notes": ["Every transition is moved up by 1.89 eV, which makes the least direct gap 3.26 eV, as in HSE06. The band gap in HSE06 is 3.11 eV, and without phonons nothing is absorbed between the two.", "The transition across r²SCAN's least direct gap is forbidden or nearly so: its Kane energy 2|p|²/m is under 0.01 eV. No transition at that point up to 3.0 eV higher has a mean Kane energy of 1 eV.", "Direct absorption that is under 1 per μm, but can still matter in a thick piece, begins at the least direct gap of 3.26 eV.", "Some polarisation reaches 1 per μm at 3.61 eV, but from 3.65 to 3.90 eV none does, and only at 3.97 eV do they all. By axis, it is first reached at 3.93 eV along a, 3.61 eV along b and 3.97 eV along c. In between, the strongest absorption falls back to 0.59 per μm, at 3.88 eV.", "Up to 10 eV, the mean ε₂, smoothed by 0.1 eV, has peaks of 4.7 at 4.7 eV and 6.8 at 8.1 eV.", "Sunlight (AM1.5G) offers 1.3 mA/cm² above the band gap of 3.11 eV, of which a film 500 nm thick on a mirror, with no reflection at its front, absorbs 0.2 by direct transitions. With only the radiative loss of a perfect absorber with that gap, a film's efficiency would be 0.5%. That is as uncertain as the absorption near the edge.", "The shift exceeds the gap that it corrects, so the strength of the absorption near the edge is uncertain. Where that absorption is strong, the index is uncertain too, even at long wavelengths. In a magnet one shift for all transitions is crude, and those within an ion's own shell, which colour many such crystals, are missing. With Np, spin–orbit coupling could lower the edge by anything from almost nothing to about 1.2 eV, and no value from this spectrum is corrected for that. If p, d or f levels of Np form a band edge, spin–orbit coupling mixes them, which can brighten a weak or forbidden transition, though not one that parity forbids, and can shrink the spread between polarisations. r²SCAN misplaces the f levels of Np, so the transitions from or to them are unreliable.", "A weaker band lies below the main absorption, and the onset at 1 per μm may be either's."]}, "run_times": {"this_property": ["HSE06 single point with band energies, 2 runs (12 atoms, 50 k-points, bands at 5 k-points, spin-polarised): 2.6 to 2.7 min each on 16 vCPUs (Intel Xeon).", "PBEsol+U single point, 2 runs (12 atoms, 30 k-points, spin-polarised): 9 to 10 s each on 4 vCPUs (AMD EPYC).", "PBEsol+U search for the lowest filling of the orbitals (12 atoms, 30 k-points, spin-polarised, light settings): 6 s on 4 vCPUs (AMD EPYC).", "r²SCAN single point with independent-particle optics, 2 runs (12 atoms, 256 k-points, spin-polarised): 39 s (1 k-point for the optics, 40 empty bands) and 11 min (58 empty bands, k·p interpolation between the k-points) on 16 vCPUs (Intel Xeon).", "Together these used 4.5 vCPU-hours."]}}